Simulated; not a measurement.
{"formula": "Al2TiO5", "space_group": "Cmcm", "property": "large polarons", "method": {"name": "r²SCAN, by Fröhlich's model and Feynman's solution of it, from the band masses, the Born charges and the vibrations at Γ", "program": "dft", "known_error": "In our tests on six simple semiconductors and halides, the electrons' coupling lay within 20% of the value that follows from measurements in five (listed by Devreese, arXiv:cond-mat/0004497) and was half of it in CuCl (whose measured phonon we took from memory), and holes, edges of d or f bands and compounds of Pb, Bi or Po weren't tested."}, "notes": ["Masses are in electron masses, at the polar phonons' energy from each band edge, and α is the Fröhlich coupling. The model leaves out short-range forces, which can trap a carrier whatever its α.", "Here k is in the reciprocal vectors of the cell that is given.", "The remaining notes are on the crystal's structure and ground state.", "In a wide-gap oxide of Ti, V, Nb, Ta, Mo or W, the gap in r²SCAN is typically 0 to 15% below the measured edge of absorption, by our tests."], "caution": "Some of these results are doubtful; see the notes after them.", "values": {"electron_frohlich_coupling": 3.89, "electron_polaron_binding_meV": 383, "electron_polaron_mass_m_e": 8.6, "hole_frohlich_coupling": 2.49, "hole_polaron_binding_meV": 241, "hole_polaron_mass_m_e": 2.2, "mean_longitudinal_polar_phonon_meV": 93}, "structure": {"cell": {"a": 3.592, "b": 9.346, "c": 9.67}, "sites": [["Al", "8f", 0, 0.1405, 0.0557], ["Ti", "4c", 0, 0.8159, 0.25], ["O", "4c", 0, 0.2359, 0.25], ["O", "8f", 0, 0.0445, 0.617], ["O", "8f", 0, 0.3125, 0.5665]], "relaxed_in": "r²SCAN", "starting_structure": "a calculated one from the Materials Project"}, "ground_state": {"method": "r²SCAN", "program": "dft", "energy_above_hull_meV_per_atom": 22, "magnetic_order": "none"}, "notes_on_the_results": {"notes": ["ε∞ is 3.85 and ε₀ is 14.3, and 1/ε∞ − 1/ε₀, as a mean over directions, is 0.184. The longitudinal polar modes that screen most lie between 57 and 116 meV.", "Electrons, at the zone-boundary point k = (0, 1, 0): the conductivity mass is 3.3, and α uses ⟨√m⟩² = 2.9. Summed over the polar modes, α is 3.89, and with a mean phonon of 93 meV the length √(ħ/2mω) is 3.7 Å. The polaron is bound by 383 meV, and its mass is 8.6. So heavy a carrier, with so short a length, may really be a small polaron, which this model doesn't describe.", "Holes, at Γ: the conductivity mass is 1.3, and α uses ⟨√m⟩² = 1.2. Summed over the polar modes, α is 2.49, and with a mean phonon of 94 meV the length √(ħ/2mω) is 5.7 Å. That is only a few atomic spacings, so the model's values are rough, and the carrier may well trap itself and hop. The polaron is bound by 241 meV, and its mass is 2.2. With the band's anisotropy, the coupling adds to the polaron's mass, to first order, as α = 2.84 would in a round band. By direction and band, the masses run from about 0.68 to 2.9 or more, so one mass stands for them only roughly.", "Each band within 0.12 eV of an edge is calculated out to 0.4 Å⁻¹ from it, and interpolated smoothly between the calculated directions. The conductivity mass is from the carriers' mean squared speed in those bands, by Boltzmann's weights. Their kT is set to two fifths of the phonons' energy, so that a parabolic band's current would be carried at that energy.", "For the coupling and the range of masses, a band is taken as a parabola in each direction, which understates α and the polaron's mass where it flattens further out. Where it doesn't reach the phonons' energy, the parabola is fitted where it comes nearest to that, and is rough. In the coupling, a split-off band counts by its Boltzmann factor at 300 K, or is left out if it's over 0.04 eV away and flat in some direction. A polaron's mass is the conductivity mass times the factor that Feynman's whole solution gives for the ellipsoid that best fits its band."]}, "run_times": {"this_property": ["r²SCAN DFPT Γ-point phonons, permittivity and Born charges with their ground state (16 atoms, 80 k-points): 1.9 min on 16 vCPUs (AMD EPYC).", "r²SCAN single point with band energies, 2 runs (16 atoms, 80 k-points, bands at 56 k-points): 15 s each on 4 vCPUs (Intel Xeon).", "Together these used 33 vCPU-minutes."]}}